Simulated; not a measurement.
{"formula": "Na3BiO3", "space_group": "I-43m", "property": "second-order optical susceptibility", "method": {"name": "r²SCAN perturbation theory to third order, for the electrons at low frequency with the ions held", "program": "The DFT code for the response for the crystal's structure, with our own scripts for the figures over directions", "known_error": "In our tests on 17 crystals with gaps over 1.5 eV in r²SCAN, a main entry was typically 15% from the one measured with infrared light and at worst 3 times it, in NaNO₂, and small entries were far rougher."}, "notes": ["The response has local fields but no excitons, and keeps r²SCAN's own gap, which is about 3.4 eV on its k-mesh, though a mesh can miss the band edges.", "d is half of χ⁽²⁾, in Voigt's notation with x, y and z along a, b and c. Symmetry, and Kleinman's at low frequency, gives the entries that aren't listed, and all change sign in the inverted crystal.", "A powder's d is Kurtz and Perry's root mean square over orientations, which ignores phase matching. The largest d is a size, without its sign.", "Miller's ratio is the powder's d over the cube of the mean linear susceptibility.", "A direction in square brackets is a lattice vector's.", "The tests that give the known error had no compound of Bi.", "The values leave out spin–orbit coupling.", "The remaining notes are on the crystal's structure and ground state.", "With spin–orbit coupling a gap in r²SCAN is usually too narrow, so it needn't be nearer the real one than the gap without."], "caution": "The crystal's structure or ground state is in some doubt; see the notes after the results.", "structure": {"cell": {"a": 9.606}, "sites": [["Na", "24g", 0.1229, 0.1229, 0.4021], ["Bi", "8c", 0.3575, 0.3575, 0.3575], ["O", "24g", 0.1289, 0.1289, 0.6436]], "relaxed_in": "r²SCAN", "starting_structure": "a calculated one from the Materials Project"}, "values": {"powder_d_pm_per_V": 0.05, "largest_d_with_pump_and_harmonic_polarised_alike_pm_per_V": 0.07, "light_polarised_for_that_d": "along [111]", "d_pm_per_V": {"d14": -0.06}, "refractive_index": 1.828, "miller_ratio_pm_per_V": 0.004}, "ground_state": {"method": "r²SCAN", "program": "dft", "energy_above_hull_meV_per_atom": 0, "magnetic_order": "none"}, "notes_on_the_results": {"notes": ["The structure was relaxed with older ones.", "The remaining notes are on the crystal's structure and ground state.", "Learned potentials relaxed some other structures of this formula and put them higher, and DFT didn't calculate them, so one may still be lower.", "Without spin–orbit coupling, a wide gap in r²SCAN of an oxide of Bi is typically within about 10% of the measured edge of absorption."]}, "run_times": {"this_property": ["r²SCAN DFPT Raman tensors and χ⁽²⁾ with their ground state (28 atoms, 2×2×2 k-mesh, further k-points of its own for the field's response): 7.6 min on 16 vCPUs (Intel Xeon)."]}}